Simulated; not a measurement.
{"formula": "Ho4RuBr5", "space_group": "P4_2/nnm", "property": "Bader charges", "method": {"name": "r²SCAN+rVV10, with Bader's analysis of the density", "program": "our DFT code", "known_error": "In our tests on ten compounds of lanthanides with 4f in the core, our DFT code's charge on the lanthanide was 0.03 to 0.08 e higher than VASP's, and no other element's differed by more."}, "notes": ["Sites are numbered by element in the order of the structure's list, and are given only where an element's atoms differ by 0.05 e or more.", "A Bader charge is not an oxidation state: in a salt it's usually smaller, and in an alloy it also counts how the atoms share the space.", "Our own script averages the atoms' charges, and gives any maximum of the density on a bond between two like atoms of a non-metal or metalloid to those atoms.", "The remaining notes are on the crystal's structure and ground state.", "Ho is calculated as trivalent, with its 4f electrons held in the core, so their moment and levels are left out. Its PAW file is pslibrary's, regenerated with an added f projector that was set by agreement with VASP."], "caution": "The crystal's structure or ground state is in some doubt; see the notes after the results.", "values": {"mean_charges_e": {"Ho": 1.57, "Ru": -2.46, "Br": -0.76}, "charges_of_unlike_sites_e": {"Ho1": 1.48, "Ho2": 1.61, "Ho3": 1.59}, "mean_basin_volumes_Å3": {"Ho": 17.5, "Ru": 31.3, "Br": 35.7}}, "structure": {"origin_choice": 2, "cell": {"a": 11.569, "c": 16.836}, "sites": [["Ho", "8m", 0.1176, 0.8824, 0.3435], ["Ho", "8m", 0.1366, 0.8634, 0.0216], ["Ho", "16n", 0.0805, 0.1331, 0.8267], ["Ru", "8m", 0.1471, 0.8529, 0.1797], ["Br", "8k", 0.1198, 0.1198, 0], ["Br", "8m", 0.1126, 0.8874, 0.838], ["Br", "8m", 0.122, 0.878, 0.5215], ["Br", "16n", 0.124, 0.1509, 0.3396]], "relaxed_in": "r²SCAN+rVV10", "starting_structure": "a calculated one from the Materials Project"}, "ground_state": {"method": "r²SCAN+rVV10", "program": "our DFT code", "energy_above_hull_meV_per_atom": 0, "magnetic_order_without_4f_moments": "none"}, "notes_on_the_results": {"notes": ["The remaining notes are on the crystal's structure and ground state.", "In r²SCAN+rVV10, a gap as narrow as this crystal's is often half the real one, or less."]}, "run_times": {"this_property": ["Our DFT code, r²SCAN+rVV10 single point with Bader charges (80 atoms, 36 k-points): 3.9 min on 16 vCPUs (Intel Xeon)."]}}